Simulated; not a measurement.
{"formula": "IrAs2", "space_group": "P2_1/c", "property": "relaxed structure and ground state", "method": {"name": "PBE", "program": "VASP 6.6.1", "in_general": "The crystal is relaxed with density functional theory in VASP, a plane-wave PAW code, using PBE, a GGA functional, with spin. DFT starts from a learned potential's guess (PET-MAD or PET-OMat) where that lies near the starting structure, and from the starting structure too where the guess goes far. A few collinear magnetic orders are tried wherever a moment survives, and the relaxation keeps the starting symmetry unless such an order lowers it. All this is at 0 K, for perfectly ordered crystals, without zero-point energy, spin–orbit coupling, a Hubbard U or long-range dispersion forces. VASP gives the energies, forces and stresses, and our own optimiser moves the atoms and the cell, with the stress corrected for the finite cutoff."}, "structure": {"cell": {"a": 6.137, "b": 6.145, "c": 6.24, "beta": 112.99}, "sites": [["Ir", "4e", 0.2275, 0.0002, 0.2078], ["As", "4e", 0.1613, 0.1296, 0.8153], ["As", "4e", 0.3462, 0.6268, 0.1253]], "relaxed_in": "PBE", "starting_structure": "a measured one from the Crystallography Open Database", "before_relaxation": {"space_group": "P2_1/c", "cell": {"a": 6.055, "b": 6.072, "c": 6.159, "beta": 113.2}, "sites": [["Ir", "4e", 0.218, 0, 0.207], ["As", "4e", 0.162, 0.134, 0.818], ["As", "4e", 0.349, 0.625, 0.13]]}}, "values": {"volume_Å3_per_atom": 18.05, "density_g_per_cm3": 10.49, "formation_energy_eV_per_atom": -0.47, "band_gap_eV": 0.83, "least_direct_gap_eV": 0.89, "magnetic_order": "none"}, "measured": ["Measured at an unlisted temperature: a = 6.055 Å, b = 6.072 Å, c = 6.159 Å and β = 113.20° (Acta Chemica Scandinavica, 1971; COD 9009907). The relaxed volume is 4.1% larger. In the measured cell, the relaxed fractional coordinates put every atom within 0.06 Å of its measured place."], "notes_on_the_results": {"notes": ["Relaxed IrAs₂: space group P2_1/c, 12 atoms in the primitive cell, 18.05 Å³ per atom, 10.49 g/cm³", "Neighbours: Ir has 6 As at 2.45 to 2.54 Å and 1 Ir at 2.98 Å [IrAs₆ octahedron, angles 81 to 106°]. As1 has 3 Ir (2 at 2.45 and 1 at 2.47 Å) and 1 As at 2.50 Å. As2 has 1 As at 2.50 Å and 3 Ir (1 at 2.52, 1 at 2.53 and 1 at 2.54 Å).", "Formation energy: −0.470 eV per atom, from fcc Ir (space group Fm-3m) and grey As (space group R-3m).", "Magnetism: no moments survive from a start with parallel spins.", "Band gap (PBE): 0.83 eV, indirect, from the zone-boundary point k = (0.5, 0, 0) to Γ. The least direct gap is 0.89 eV, at a point near k = (0.42, 0.48, −0.55). Here k is in the reciprocal axes of the conventional cell."]}, "run_times": {"this_calculation": ["VASP, PBE single point, 3 runs (12 atoms): from 60 s (3×3×3 k-mesh, spin-polarised, light settings) to 1.7 min (96 k-points) on 16 vCPUs, summing to 4.0 min.", "The learned potential PET-OMat, finite-difference Hessian to precondition DFT's relaxation (12 atoms): 13 s on 4 vCPUs (AMD EPYC).", "VASP, PBE relaxation (12 atoms, 48 k-points, 3 steps): 95 s on 16 vCPUs (Intel Xeon).", "VASP, PBE single point with band energies (12 atoms, 96 k-points, bands at 331 k-points): 9.1 min on 16 vCPUs (AMD EPYC).", "Together these used 3.9 vCPU-hours."]}}